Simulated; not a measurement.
{"formula": "K2Te3", "space_group": "Pnma", "property": "point defect", "of": {"defect": "O on Te's site", "site": ["Te", "4c", 0.2392, 0.25, 0.7915]}, "method": {"name": "r²SCAN+rVV10 supercell at one k-point, searched from several starting structures in PBEsol, corrected for its size, and set against HSE06's band edges", "program": "VASP 6.6.1, with our DFT code for the band edges and the permittivity, and pydefect 0.10.1 for the correction", "known_error": "This sort of defect wasn't checked systematically, but donors' levels deeper than 0.1 eV were 0.4 eV from measured ones on average, and anion vacancies' 0.6 eV, and localised holes were up to 0.8 eV too deep; formation energies were 0.5 eV off for Schottky and Frenkel pairs, nearly all in halides, and a like calculation of neutral oxygen vacancies was 0.8 eV off."}, "notes": ["Charges from +2 to −2 were calculated, in a supercell of 60 atoms whose images lie 10.1 Å apart. There, at one mean-value k-point, away from Γ, VASP relaxed 19 defect structures with PBEsol, and then, with r²SCAN+rVV10, the best at each charge that the defect held. A relaxation stops, often at its first step in the second functional, once it is predicted to gain under 4 meV more in the first or 8 meV in the second, and that gain is counted. One that runs out of steps may have up to 50 meV left. The size correction (after Kumagai and Oba) uses a static permittivity of 5 to 20 by axis. Of three sites it is on the one that is lowest at a charge of 0, by 0.08 and 0.54 eV in PBEsol. Its other charges were started only there, and on another site its levels may differ.", "O₂ is taken as no richer than at 1000 K and 1 bar, and all else is at 0 K.", "An electron that might trap itself beside it wasn't sought. Only the nearest neighbours are listed, so longer bonds may be left out.", "The remaining notes are on the crystal's structure and ground state.", "Without spin–orbit coupling, a narrow gap in r²SCAN+rVV10 of a compound of Sb, Te, Hg or Tl can be too wide as well as too narrow."], "caution": "The crystal's structure or ground state is in some doubt; see the notes after the results.", "structure": {"cell": {"a": 15.983, "b": 10.077, "c": 4.569}, "sites": [["K", "8d", 0.1232, 0.0296, 0.2199], ["Te", "4c", 0.0169, 0.25, 0.696], ["Te", "4c", 0.2392, 0.25, 0.7915], ["Te", "4c", 0.3767, 0.25, 0.1882]], "relaxed_in": "r²SCAN+rVV10", "starting_structure": "a measured one from the Crystallography Open Database"}, "values": {"host_band_gap_eV": 1.26, "stable_charges": [1, 0, -2], "further_charges_may_be_stable": true, "transition_levels": [{"charges": "+1/0", "above_valence_band_eV": 0.28, "below_conduction_band_eV": 0.99, "kind": "hole localised at the defect"}, {"charges": "0/-2", "above_valence_band_eV": 0.94, "below_conduction_band_eV": 0.33}], "formation_energy_with_fermi_level_at_valence_band_top_eV": {"+1": 1.01, "0": 1.28, "-2": 3.15}, "formation_energy_with_fermi_level_in_mid_gap_eV": 1.28, "growth_for_these_energies": {"favours_the_defect": "most", "chemical_potentials_from_elements_at_0_K_eV": {"O": -2.07, "Te": -0.24}, "in_equilibrium_with": ["solid K₂Te₂ (structure by analogy)", "solid K₂TeO₃ from the Materials Project"]}, "unpaired_electrons": {"+1": 1, "0": 0, "-2": 0}, "capture_of_a_carrier": {"charge_before": 1, "captures": "electron", "zero_phonon_line_eV": 0.99, "relaxation_energy_eV": 0.3, "mean_phonon_energy_meV": 32, "huang_rhys_factor": 9.4, "classical_barrier_to_nonradiative_capture_eV": 0.39, "emission_peak_if_radiative_eV": 0.69, "emission_width_at_300_K_eV": 0.31}}, "ground_state": {"method": "r²SCAN+rVV10", "program": "our DFT code", "energy_above_hull_meV_per_atom": 0, "magnetic_order": "none"}, "notes_on_the_results": {"notes": ["Aligned by the mean electrostatic potential, HSE06's valence-band top lies 0.29 eV below r²SCAN+rVV10's, and its conduction-band bottom 0.17 eV above r²SCAN+rVV10's, whose gap is 0.80 eV with the supercell's settings. These values leave out spin–orbit coupling, which narrows the ground state's gap by 0.02 eV. Unless it is said below, a deep level stays put while those edges move, so its depth changes by that edge's shift.", "At the level (+1/0) the hole is localised on and around one Te (one with 1 O and 2 Te neighbours). Its energy is taken from the orbital that it empties, in the distorted cell with that orbital filled, since r²SCAN would spread it out, and moves with the valence-band top from r²SCAN to HSE06. The level (0/−2) is where those two charges cross, but the charge −1 may be stable between them, since its hole might trap itself in so polar a crystal, and no distortion that would trap it was calculated. The charge of 0 may not be stable at all, since the state at a charge of −1 may lie lower.", "At a charge of 0, it has 1 Te at 1.94 Å, where Te had 1 Te at 2.85 Å, and lies 1.0 Å off the site. At a charge of −2, it has 1 Te at 1.96 Å, where Te had 1 Te at 2.85 Å, and lies 1.1 Å off the site, and one Te atom has moved 1.7 Å towards the defect's site. At a charge of +1 the defect has the localised hole. 38% of its orbital is on one Te, with 29% on one O and 12% on another Te nearby. The first Te's bond to O, of 1.94 Å, shortens by 0.05 Å, and its 2 bonds to Te, of 2.92 to 3.39 Å, shorten by between 0.02 and 0.09 Å. Farther out, four K at 3.49 to 3.93 Å move most, by 0.19 Å outwards.", "At a charge of +1 the defect can capture an electron from the conduction-band bottom, which frees 0.99 eV. The atoms then move, by 3.9 amu^½ Å in mass-weighted distance, and give 0.30 eV to phonons, so the emission peaks at 0.69 eV. Of that relaxation, 0.09 eV is the correction for the cell's size, mostly for the ions' polarisation beyond it. The motion and its forces are only those within the cell. By the forces that set off that motion, the phonons' mean energy is 32 meV, and so the Huang–Rhys factor is 9.4. That makes the band 0.23 eV wide at half its height in the cold, and 0.31 eV at 300 K. The two states' parabolas cross 0.39 eV up, which is the classical barrier to capture without light. Any error in HSE06's gap passes into these energies. Stiff modes rule the phonons' mean energy, so the Huang–Rhys factor is a lower bound. In our tests in GaN, this method's emission peaks were 0.15 to 0.9 eV too low.", "These further numbers aren't settled. A state at a charge of −1 isn't counted, since a carrier might trap itself more deeply. If it is counted, then by r²SCAN+rVV10's own states, at +1, 0, −1 and −2, without the trapped one, the metastable (−1/−2) lies 0.46 eV below the conduction-band bottom.", "The remaining notes are on the crystal's structure and ground state.", "Learned potentials relaxed some other structures of this formula and put them higher, and DFT didn't calculate them, so one may still be lower."]}, "run_times": {"this_property": ["Our DFT code, r²SCAN single point, 2 runs (20 atoms): 26 s (60 k-points) and 32 s (16 k-points) on 4 vCPUs.", "Our DFT code, r²SCAN single point with band energies, 2 runs (20 atoms, 36 k-points): 34 s (bands at 26 k-points) and 93 s (bands at 73 k-points) on 4 vCPUs (Intel Xeon 6975P-C).", "Our DFT code, HSE06 single point with band energies (20 atoms, 20 k-points, bands at 4 k-points): 6.3 min on 32 vCPUs (Intel Xeon).", "Our DFT code, r²SCAN single point with band energies (20 atoms, 32 k-points, bands at 4 k-points): 49 s on 4 vCPUs (Intel Xeon Platinum 8488C).", "Our DFT code, r²SCAN DFPT Γ-point phonons, permittivity and Born charges with their ground state (20 atoms, 36 k-points, 312-point k-mesh for the density and further k-points of its own for the field's response): 23 s on one H100 GPU.", "pydefect, finite-size charge corrections, 28 runs: 2 to 8 s each on 4 vCPUs, summing to 1.7 min.", "Its runs, timed or not, include those on the perfect crystal, and any on an element, but not those behind its hull of competing phases."]}}